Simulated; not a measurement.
{"formula": "La3Cu2Sn3", "space_group": "Cmcm", "property": "relaxed structure and formation energy", "method": {"name": "r²SCAN", "program": "dft", "known_error": "On alloys and other crystals with few anions or none in our tests, it missed measured formation enthalpies by 0.05 eV per atom and volumes by 1.5% on average. Its competing phases and elements may have used any of our builds. Put on one zero, their energies agreed within 0.13 meV per atom in nine of ten, but about one magnetic run in fifty ended in another state."}, "notes": ["DFT took every step of the relaxation. No distortion of lower symmetry was looked for, except any that an order of spins or orbitals brings, so the crystal may be unstable against one.", "The values with spin–orbit coupling rest on a further run, with no atom moved and the spins started along c. All the others leave it out.", "The hull is built from a list of measured and predicted phases of these elements, in the same method. Most of those were relaxed by a learned potential and then loosely by DFT, which in a few left the potential's cell as it was.", "In our tests the cohesive energies of 22 transition metals missed by 0.4 eV per atom on average, and a compound carries its elements' errors in proportion.", "The states at the Fermi level are averaged over about 0.1 eV.", "A label such as La1 counts that element's sites, in the structure's order.", "The formation energy is relative to double hcp La, fcc Cu and grey Sn.", "r²SCAN puts grey tin, the reference for Sn, about 0.1 eV per atom too far below white tin, the metal (against the real difference in Mehl et al., arXiv:2010.07168). So a metal's formation energy can be about 0.1 eV too high for each Sn atom, as our fit to measured intermetallics also finds, with a wide scatter. That changes its energy above the hull only where elemental Sn is a competing phase.", "r²SCAN can give a metal moments that are too large, or that the real one lacks, and can choose the wrong order."], "caution": "Some of these results are doubtful; see the notes after them.", "structure": {"cell": {"a": 4.625, "b": 11.502, "c": 15.64}, "sites": [["La", "4c", 0, 0.1259, 0.25], ["La", "8f", 0, 0.4123, 0.1118], ["Cu", "8f", 0, 0.2904, 0.5964], ["Sn", "4c", 0, 0.8271, 0.25], ["Sn", "8f", 0, 0.1242, 0.0383]], "relaxed_in": "r²SCAN", "before_relaxation": {"source": "a calculated one from the Alexandria database", "space_group": "Cmcm", "cell": {"a": 4.644, "b": 11.465, "c": 15.701}, "sites": [["La", "4c", 0, 0.1319, 0.25], ["La", "8f", 0, 0.4141, 0.11], ["Cu", "8f", 0, 0.2881, 0.5985], ["Sn", "4c", 0, 0.8355, 0.25], ["Sn", "8f", 0, 0.1252, 0.0398]]}}, "values": {"formation_energy_eV_per_atom": -0.682, "energy_above_hull_meV_per_atom": 49, "cohesive_energy_eV_per_atom": 4.35, "band_gap_eV": 0.0, "states_at_fermi_level_per_eV_per_atom": 0.48, "unenhanced_sommerfeld_coefficient_mJ_per_K2_per_mol_of_atoms": 1.13, "density_g_per_cm3": 7.18, "volume_Å3_per_atom": 26.0, "magnetic_order": "antiferromagnetic", "kind_of_order_is_decided_in_this_method": false, "net_moment_μB_per_formula_unit": 0.0, "formation_energy_with_spin_orbit_eV_per_atom": -0.684, "band_gap_with_spin_orbit_eV": 0.0, "states_at_fermi_level_with_spin_orbit_per_eV_per_atom": 0.48, "dimensions_of_bonding": 3, "is_polar": false, "nearest_neighbours_Å": {"Cu–Sn": 2.67, "La–Sn": 3.27, "La–Cu": 3.29}, "neighbours": {"La1": "5 Sn (2 at 3.27, 2 at 3.31 and 1 at 3.44 Å), 4 Cu at 3.47 Å and 6 La (2 at 3.94 and 4 at 4.01 Å)", "La2": "4 Cu (2 at 3.29, 1 at 3.43 and 1 at 3.54 Å), 7 Sn at 3.31 to 3.55 Å and 4 La (1 at 3.94, 2 at 4.01 and 1 at 4.04 Å)", "Cu": "4 Sn (2 at 2.67, 1 at 2.76 and 1 at 2.85 Å) and 6 La at 3.29 to 3.54 Å", "Sn1": "2 Cu at 2.76 Å (121° apart) and 7 La (2 at 3.27, 4 at 3.31 and 1 at 3.44 Å)", "Sn2": "3 Cu (2 at 2.67 and 1 at 2.85 Å), 1 Sn at 3.10 Å and 6 La at 3.31 to 3.55 Å"}, "shortest_distances_of_other_pairs_Å": {"Cu–Cu": 3.91}, "lowest_mixture_of_other_formulas": [{"formula": "LaCuSn", "space_group": "P6_3/mmc", "share_of_atoms": 0.75, "formation_energy_eV_per_atom": -0.668, "structure_is_from": "the Materials Project"}, {"formula": "LaSn", "space_group": "Cmcm", "share_of_atoms": 0.25, "formation_energy_eV_per_atom": -0.919, "structure_is_from": "the Materials Project"}], "energy_above_that_mixture_meV_per_atom": 49}, "notes_on_the_results": {"notes": ["Started from a learned potential's guess instead, DFT relaxes the crystal into another form, which isn't clearly lower.", "Another structure of this formula, one from Alexandria in space group Cmcm too but with its atoms arranged differently, lies 14 meV per atom above the crystal.", "The magnetic order is undecided, since the lowest states are too close to rank with confidence."]}, "run_times": {"relaxation_and_ground_state": ["The learned potential PET-MAD, first guess at the structure, which DFT may not use (16 atoms): 14 s on 4 vCPUs (Intel Xeon).", "r²SCAN single point, 22 runs: from 15 s (16 atoms, 96 k-points, light settings) to 4.8 min (32 atoms, 48 k-points, spin-polarised, light settings) on 4 vCPUs, summing to 47 min.", "r²SCAN single point (32 atoms, 48 k-points, spin-polarised, light settings): 31 s on 16 vCPUs (AMD EPYC).", "r²SCAN relaxation, 3 runs (16 atoms, spin-polarised): from 87 s (40 k-points, 4 steps) to 4.3 min (120 k-points, 7 steps) on 4 vCPUs (Intel Xeon 6975P-C), summing to 7.5 min.", "r²SCAN relaxation (16 atoms, 120 k-points, 5 steps): 16 s on 16 vCPUs (AMD EPYC).", "r²SCAN single point (16 atoms, 288 k-points, spin-polarised): 14 min on 4 vCPUs (Intel Xeon 6975P-C).", "r²SCAN single point with band energies (16 atoms, 288 k-points, bands at 112 k-points, spin-polarised): 1.9 min on 16 vCPUs (AMD EPYC).", "r²SCAN single point with density of states (16 atoms, 54 k-points, 432-point k-mesh for the density of states, spin-polarised): 55 s on 16 vCPUs (AMD EPYC).", "r²SCAN+SOC single point with density of states (16 atoms, 54 k-points, 432-point k-mesh for the density of states): 20 min on 16 vCPUs (AMD EPYC).", "Together these used 11 vCPU-hours."]}}